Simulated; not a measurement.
{"formula": "PtIn2", "space_group": "Fm-3m", "property": "relaxed structure and formation energy", "method": {"name": "r²SCAN", "program": "our DFT code", "known_error": "On alloys and other crystals with few anions or none in our tests, it missed measured formation enthalpies by 0.05 eV per atom and volumes by 1.5% on average."}, "notes": ["A learned potential took the relaxation's first steps, and DFT finished it. No distortion of lower symmetry was looked for, except any that an order of spins or orbitals brings, so the crystal may be unstable against one.", "The values with spin–orbit coupling rest on a further run, with no atom moved. All the others leave it out. In our tests on six compounds, our DFT code and VASP differed by 0.01 eV per atom on average in the coupling's effect on the formation energy.", "The hull is built from a list of measured and predicted phases of these elements, in the same method. Most of those were relaxed by a learned potential and then loosely by DFT, which in a few left the potential's cell as it was.", "In our tests the cohesive energies of 22 transition metals missed by 0.4 eV per atom on average, and a compound carries its elements' errors in proportion.", "The states at the Fermi level are averaged over about 0.1 eV.", "The formation energy is relative to fcc Pt and tetragonal In."], "structure": {"cell": {"a": 6.404}, "sites": [["Pt", "4a", 0, 0, 0], ["In", "8c", 0.25, 0.25, 0.25]], "relaxed_in": "r²SCAN", "before_relaxation": {"source": "a measured one from the Crystallography Open Database", "space_group": "Fm-3m", "cell": {"a": 6.364}, "sites": [["Pt", "4a", 0, 0, 0], ["In", "8c", 0.25, 0.25, 0.25]]}}, "values": {"formation_energy_eV_per_atom": -0.608, "energy_above_hull_meV_per_atom": 0, "cohesive_energy_eV_per_atom": 4.1, "band_gap_eV": 0.0, "states_at_fermi_level_per_eV_per_atom": 0.37, "unenhanced_sommerfeld_coefficient_mJ_per_K2_per_mol_of_atoms": 0.86, "density_g_per_cm3": 10.74, "volume_Å3_per_atom": 21.89, "magnetic_order": "none", "formation_energy_with_spin_orbit_eV_per_atom": -0.589, "band_gap_with_spin_orbit_eV": 0.0, "states_at_fermi_level_with_spin_orbit_per_eV_per_atom": 0.37, "dimensions_of_bonding": 3, "is_polar": false, "nearest_neighbours_Å": {"Pt–In": 2.77}, "neighbours": {"Pt": "8 In at 2.77 Å [cube]", "In": "4 Pt at 2.77 Å and 6 In at 3.20 Å"}, "lowest_mixture_of_other_formulas": [{"formula": "Pt3In7", "space_group": "Im-3m", "share_of_atoms": 0.667, "formation_energy_eV_per_atom": -0.535, "structure_is_from": "the Materials Project"}, {"formula": "Pt2In3", "space_group": "P-3m1", "share_of_atoms": 0.333, "formation_energy_eV_per_atom": -0.601, "structure_is_from": "the Materials Project"}], "energy_above_that_mixture_meV_per_atom": -50}, "measured": ["Measured at an unlisted temperature: a = 6.364 Å (source paper unknown; COD 9009697). The relaxed volume is 1.9% larger.", "Measured: density 10.94 g/cm³ (damiaoite, given as specific gravity).", "Measured: volume 21.48 Å³/atom (diffraction).", "Measured: volume 21.37 Å³/atom (diffraction)."], "notes_on_the_results": {"notes": ["Learned potentials relaxed some other structures of this formula and put them higher, and DFT didn't calculate them. The nearest are in space groups I4/mcm and P-3m1, and are estimated to lie about 140 and 345 meV per atom higher.", "The relaxed crystal is itself among the listed phases, one from the Materials Project, and the Materials Project or the COD lists a sample in its space group.", "No lower state came from starting with parallel spins."]}, "run_times": {"relaxation_and_ground_state": ["Our DFT code, r²SCAN single point, 4 runs (3 atoms): from 2 s to 20 s (both of those: 8×8×8 k-mesh, spin-polarised, light settings) on 4 vCPUs, summing to 33 s.", "Our DFT code, r²SCAN relaxation, 2 runs (3 atoms, 4 steps): 13 s (8×8×8 k-mesh) and 44 s (15×15×15 k-mesh) on 4 vCPUs (Intel Xeon).", "Our DFT code, r²SCAN single point with band energies (3 atoms, 9×9×9 k-mesh, bands at 132 k-points): 8 s on 4 vCPUs (Intel Xeon).", "Our DFT code, r²SCAN single point with density of states (3 atoms, 13×13×13 k-mesh): 11 s on 4 vCPUs (Intel Xeon).", "Our DFT code, r²SCAN+SOC single point with density of states (3 atoms, 13×13×13 k-mesh): 9 s on 16 vCPUs (AMD EPYC).", "Together these used 9.7 vCPU-minutes."]}}